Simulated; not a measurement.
{"formula": "Ta8W", "space_group": "I4/mmm", "property": "optical response and colour of a metal", "method": {"name": "r²SCAN", "program": "dft", "known_error": "In our tests on 21 metals, its reflectance near 633 nm missed the measured one by 4 percentage points in the median, but by 19 to 28 in copper, TiN and AuAl₂, and in an earlier test by 38 in VN."}, "notes": ["The spectrum is that of independent particles, without local fields or spin–orbit coupling. The free electrons' damping isn't calculated, but taken as 0.1 eV. The transitions between bands are smeared by 0.1 eV, and their lifetimes, which would smooth peaks and dips, are left out.", "A reflectance is a flat surface's at normal incidence, and the colour is that of its mirror reflection in daylight. They and ε are means over polarisations. The film is free-standing and has that mean ε, and the sunlight is AM1.5G. The sphere is far smaller than the wavelength, and a value for a range is a mean over photon energy. The dip is the lowest clear local minimum from 390 to 750 nm, and its place is only rough.", "The lowest plasmon is taken as the first energy at which ε₁ rises through zero with an ε₂ under 2, or under 5 if that zero is sharp. The strongest peak of energy loss can lie far higher. Over 8 eV ε₁ often grazes zero, so the plasmon can be many eV wide, and another zero could have counted. Its energy hasn't been tested against measurement."], "structure": {"cell": {"a": 9.883, "c": 3.275}, "sites": [["Ta", "8h", 0.3371, 0.3371, 0], ["Ta", "8i", 0.3345, 0, 0], ["W", "2a", 0, 0, 0]], "relaxed_in": "r²SCAN", "starting_structure": "a calculated one from the Alexandria database"}, "values": {"unscreened_plasma_energy_of_free_electrons_eV": 6.85, "least_unscreened_plasma_energy_over_polarisations_eV": 6.17, "polarisation_of_plasmon_and_onset": "along c", "lowest_plasmon_eV": 22.87, "interband_onset_eV": null, "reflectance_percent": {"450 nm": 44, "550 nm": 41, "633 nm": 47, "650 nm": 50}, "permittivity_at_633_nm": {"ε1": -2.2, "ε2": 9.8}, "dip_in_reflectance": {"wavelength_nm": 560, "reflectance_percent": 41}, "interband_ε2": {"0.5 eV": 90, "0.75 eV": 28, "1 eV": 13, "1.25 eV": 8.3, "1.5 eV": 8.0, "2 eV": 9.3, "3 eV": 16, "5 eV": 14}, "plasmonic_quality_−ε1/ε2_at_633_nm": 0.22, "colour_CIELAB": {"L*": 71, "a*": 4, "b*": -1, "C*": 4}, "sunlight_absorbed_by_an_opaque_piece_percent": 33, "daylight_through_a_10_nm_film_percent": 37, "width_of_hyperbolic_range_eV": 0.0, "absorption_of_a_small_sphere_in_water_um2_per_um3": {"400 to 700 nm": 17, "700 to 1350 nm": 4.9}, "mean_interband_ε2_from_800_to_2500_nm": 22}, "ground_state": {"method": "r²SCAN", "program": "dft", "energy_above_hull_meV_per_atom": 12, "magnetic_order": "none"}, "notes_on_the_results": {"notes": ["The free electrons' plasma energy is 6.85 eV (6.2 across c and 8.0 along c). The plasmon is given for light polarised along c, where the crystal conducts best. That polarisation's ε₁ first rises through zero at 2.07 eV, but with an ε₂ of 11 that is too damped to count as a plasmon. The lowest zero that is sharp, or has little loss, is the plasmon at 22.87 eV.", "Up to 8 eV, the mean ε₂ of the transitions between bands has local peaks of 17 at 3.4 eV and 21 at 5.7 eV. For light polarised along c, the ε₂ of the transitions between bands is already over 1 at 0.3 eV, the lowest energy that is looked at, so no onset is given. A clear window, in which it stays under 1 just above the plasmon, is looked for only where the plasmon lies under 5 eV.", "Between 0.5 and 5 eV, a small sphere of it in water absorbs with its most prominent peak at 1.92 eV, where its cross-section for each volume is 21 μm² per μm³ and ε is −3.1 + 9.4i. By 5 eV that cross-section has risen further, to 28. The sphere's plasmon needs ε₁ near −3.5 and a small ε₂."]}, "run_times": {"this_property": ["r²SCAN single point with independent-particle optics (9 atoms, 375 k-points, 93 empty bands): 18 min on 4 vCPUs (AMD EPYC)."]}}